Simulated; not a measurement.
{"material": "amorphous SiO₂/largely crystalline HfO₂ with an oxide layer of 75% Ti and 25% Sr", "family": "dipole layers between amorphous silica and largely crystalline hafnia", "design": {"dopant": "Ti", "codopant": "Sr", "share": 25}, "added_cations_1e14_per_cm2": {"Sr": 1.81, "Ti": 5.44}, "method": "Learned potentials made this structure. NEP89 quenched the two films, and PET-MAD relaxed them, and then, with every mass set to 25 u, melted the middle of the stack at 5000 K, held it at 3200 K for 4.5 ps, cooled it to 1400 K in 9 ps and then to 100 K, and relaxed it. r²SCAN at 500 eV (PAW, Γ point, dipole correction) then relaxed it for up to 12 steps, towards 0.12 eV/Å. Atoms tagged 0 stayed where the potentials put them, and those tagged 2 moved as one body. The undoped stacks' and crystalline oxides' values were calculated beforehand in the DFT code, with the same PAW files. A threshold shift is the vacuum step of a blank, which is the same stack with a layer of HfO₂, less this stack's.", "check_against_measurements": "This method missed its check: for six elements, differences between mean shifts were 0.32 V off, where 0.25 was allowed and predicting no change gives 0.44. That supports a large change's direction, and not its size. The other quantities are unchecked. Measured with Sr alone, in other stacks: the most negative of five caps of unknown dose (Kirsch et al., Applied Physics Letters, 2008), whose shifts were 0.25 to 0.6 V in size (Sivasubramani et al., VLSI Symposium 2007). Measured with Ti alone, in other stacks: about +0.25 V for 1 nm of its oxide (Maeng et al., Applied Physics Letters 96, 082905, 2010).", "limits": "There is no silicon channel, gate metal or fixed charge, and the layer was put at the interface by hand. The potentials have no explicit long-range electrostatics. PET-MAD's energies favour large dipoles more than r²SCAN's do, so it probably exaggerates differences between layers. The slab's free faces can set its gap. The melt's height is fixed by an assumed volume for each oxide, which the added thickness mostly repeats.", "note": "This is one small glass. Its step scatters from glass to glass by 0.6 to 1.2 V, depending on the layer, so only the mean of many is a prediction. A state's shares are as the DFT code divides it among the atoms, and another division would give other shares.", "zero_of_the_shifts": "The blank only adds HfO₂ to HfO₂, which should shift nothing, yet its vacuum step lies 0.26 ± 0.05 V from that of the stack with no layer, for an unknown cause. So the zero of these shifts is unsure by about that much, and those from the blank were mostly more negative than the measured ones.", "threshold_shift_of_all_cells_V": {"mean": -0.443, "standard_error": 0.079, "cells": 128, "mean_from_the_stack_with_no_layer": -0.178}, "r2SCAN": {"vacuum_step_hafnia_less_silica_eV": -0.701, "slab_gap_eV": 3.554, "highest_filled_state_shares": {"Si": 0.0, "O": 0.95, "Hf": 0.05, "Ti": 0.0, "Sr": 0.0}, "lowest_empty_state_shares": {"Si": 0.01, "O": 0.22, "Hf": 0.04, "Ti": 0.73, "Sr": 0.0}, "threshold_shift_V": -1.392, "largest_force_left_eV_per_angstrom": 0.417, "dopants": {"Sr": {"effective_coordination_number": 5.49, "oxygen_bond_angstrom": 2.533, "share_of_its_oxygens_on_Si": 0.33, "share_of_its_oxygens_on_Hf": 0.58}, "Ti": {"effective_coordination_number": 4.35, "oxygen_bond_angstrom": 1.875, "share_of_its_oxygens_on_Si": 0.23, "share_of_its_oxygens_on_Hf": 0.59}}, "Si_O_Si_bridges": 45, "oxygens_on_one_Si": 6, "O_O_bonds": 0}, "structure_from_the_learned_potentials": {"cell_angstrom": [10.5, 10.5, 29.0], "elements": "Si O Si Si Si O O O O Si O O Si O O O O O Si O O Si O O Si Si O Si O Si O O O O Si O O Si O Si O O O Si Si O Si Si Si O Si O O O Si O O O O O O O O Si O O O O O Si O O O Hf Hf Hf Hf Hf Hf O Hf O Hf O O O O O Hf Hf O O O O Hf O O O Hf O O O O O Hf O O O O Hf Hf Hf Hf O O O O O O O O Hf O Hf O O O Hf O O O O Hf O O O O Hf O Hf O O Hf O O O O O O O Ti O O O Ti O Ti Ti Ti Sr O O Sr O O Ti", "tags": "1111011000111011111000110010011000100100011110010011110001100100001101111212212111112121222112222111121212112122121122111121122111221122222212221111111111111111111111", "positions_angstrom": [[9.173, 8.359, 11.792], [9.553, 9.922, 12.002], [6.277, 7.614, 11.741], [2.325, 7.344, 9.517], [8.864, 7.868, 6.364], [10.146, 1.978, 11.946], [1.488, 6.294, 10.431], [5.533, 2.681, 6.702], [7.373, 4.471, 6.062], [2.384, 2.802, 8.917], [3.34, 10.41, 14.937], [9.166, 3.478, 10.118], [5.347, 4.74, 11.741], [10.433, 10.126, 8.592], [4.711, 10.109, 10.413], [8.784, 0.962, 9.871], [9.079, 8.183, 10.188], [3.304, 1.725, 9.687], [7.927, 7.394, 9.388], [9.747, 3.645, 5.413], [7.304, 3.575, 8.506], [9.928, 2.061, 5.793], [6.026, 6.113, 12.299], [0.882, 2.569, 16.151], [4.35, 5.27, 8.822], [6.373, 3.944, 7.212], [2.708, 8.513, 10.544], [0.784, 9.171, 7.58], [3.167, 4.187, 8.702], [0.825, 6.078, 11.911], [1.586, 2.958, 13.48], [6.188, 0.344, 5.683], [8.029, 0.079, 7.528], [1.421, 7.861, 8.266], [10.493, 3.306, 11.001], [2.064, 2.247, 7.454], [4.922, 0.519, 8.035], [6.266, 2.001, 11.862], [10.311, 8.581, 6.443], [8.949, 4.845, 6.194], [3.718, 6.763, 8.901], [1.837, 5.84, 13.137], [0.835, 0.123, 14.12], [8.542, 4.441, 9.036], [4.707, 0.959, 9.573], [1.906, 10.106, 6.897], [2.13, 1.106, 6.32], [9.038, 0.848, 11.455], [5.07, 1.144, 6.535], [5.334, 5.141, 7.553], [3.784, 9.309, 11.432], [4.911, 8.392, 12.23], [5.835, 1.867, 10.305], [8.088, 5.823, 9.705], [7.746, 10.481, 5.922], [3.649, 1.097, 5.737], [9.071, 6.394, 5.689], [5.214, 4.941, 10.144], [6.474, 3.602, 12.163], [9.815, 1.931, 7.422], [0.899, 1.515, 5.322], [5.258, 1.41, 12.959], [9.45, 4.824, 7.751], [9.256, 0.728, 8.361], [8.181, 7.773, 7.849], [7.981, 8.925, 5.483], [3.946, 4.263, 12.329], [7.666, 1.261, 12.173], [8.751, 1.072, 5.205], [2.211, 9.887, 13.845], [6.501, 7.753, 10.12], [1.156, 3.015, 9.936], [0.54, 8.891, 18.638], [7.093, 9.247, 23.365], [7.43, 10.478, 16.213], [8.843, 6.663, 22.267], [5.34, 1.411, 22.264], [5.359, 7.776, 18.677], [5.341, 6.66, 22.268], [6.026, 10.013, 14.899], [7.228, 5.321, 19.678], [6.701, 3.54, 18.878], [8.819, 2.635, 18.532], [1.863, 4.929, 15.682], [1.84, 0.042, 23.735], [8.982, 3.969, 17.024], [0.096, 5.254, 21.787], [1.717, 6.44, 20.029], [0.092, 9.249, 23.366], [1.841, 6.661, 22.271], [0.088, 0.003, 21.782], [1.834, 0.883, 19.969], [3.41, 3.591, 17.753], [3.589, 10.498, 21.78], [0.092, 3.997, 23.368], [7.092, 2.524, 21.976], [1.839, 2.848, 23.792], [5.528, 6.382, 20.116], [0.057, 1.904, 14.451], [3.391, 8.739, 18.746], [8.895, 6.531, 20.139], [8.843, 8.098, 23.793], [2.077, 7.614, 16.321], [5.341, 0.039, 23.737], [6.993, 10.411, 19.597], [0.092, 7.78, 21.976], [0.783, 3.66, 18.819], [6.235, 9.437, 17.791], [8.839, 0.04, 23.741], [3.747, 10.482, 19.667], [8.843, 1.412, 22.266], [3.592, 9.247, 23.364], [10.398, 10.441, 19.669], [1.841, 8.101, 23.795], [5.354, 1.296, 19.927], [10.38, 1.251, 18.175], [7.093, 10.497, 21.78], [3.591, 7.773, 21.979], [5.42, 9.198, 20.155], [10.414, 6.447, 17.988], [5.871, 1.666, 16.128], [5.231, 2.569, 17.855], [0.091, 2.531, 21.973], [1.792, 2.237, 17.922], [7.452, 1.179, 17.976], [7.092, 7.774, 21.977], [8.838, 5.289, 23.738], [1.867, 7.501, 18.276], [8.647, 9.194, 19.46], [8.756, 1.183, 20.183], [5.342, 2.847, 23.79], [3.588, 5.246, 21.785], [0.053, 5.282, 19.699], [7.259, 6.848, 18.192], [7.089, 5.248, 21.782], [3.59, 2.524, 21.977], [5.339, 5.289, 23.74], [3.59, 3.996, 23.368], [8.843, 2.848, 23.794], [1.839, 1.413, 22.262], [3.585, 1.112, 17.986], [5.342, 8.098, 23.791], [7.092, 3.995, 23.366], [1.841, 5.29, 23.747], [3.915, 2.812, 14.832], [5.607, 4.253, 16.648], [0.041, 4.676, 11.801], [7.677, 8.114, 12.427], [9.66, 3.8, 14.491], [10.274, 6.285, 15.244], [4.745, 1.088, 14.691], [2.926, 10.248, 12.408], [8.674, 8.852, 16.756], [2.179, 8.285, 13.903], [8.96, 7.815, 18.161], [8.696, 1.233, 15.2], [1.468, 6.705, 14.878], [3.989, 5.017, 16.494], [10.404, 4.537, 15.929], [7.3, 3.494, 15.014], [8.904, 4.023, 19.946], [4.156, 6.58, 17.496], [4.457, 8.106, 15.086], [10.294, 7.307, 12.3], [4.054, 5.676, 14.811], [2.902, 4.06, 13.868]]}, "structure_after_r2SCAN": {"cell_angstrom": [10.5, 10.5, 29.0], "elements": "Si O Si Si Si O O O O Si O O Si O O O O O Si O O Si O O Si Si O Si O Si O O O O Si O O Si O Si O O O Si Si O Si Si Si O Si O O O Si O O O O O O O O Si O O O O O Si O O O Hf Hf Hf Hf Hf Hf O Hf O Hf O O O O O Hf Hf O O O O Hf O O O Hf O O O O O Hf O O O O Hf Hf Hf Hf O O O O O O O O Hf O Hf O O O Hf O O O O Hf O O O O Hf O Hf O O Hf O O O O O O O Ti O O O Ti O Ti Ti Ti Sr O O Sr O O Ti", "tags": "1111011000111011111000110010011000100100011110010011110001100100001101111212212111112121222112222111121212112122121122111121122111221122222212221111111111111111111111", "positions_angstrom": [[9.236, 8.464, 11.784], [9.649, 10.018, 11.967], [6.352, 7.72, 11.705], [2.351, 7.391, 9.521], [8.864, 7.868, 6.364], [10.197, 2.098, 11.963], [1.515, 6.395, 10.476], [5.533, 2.681, 6.702], [7.373, 4.471, 6.062], [2.384, 2.802, 8.917], [3.602, 10.75, 14.948], [9.183, 3.59, 10.166], [5.476, 4.854, 11.71], [10.433, 10.126, 8.592], [4.787, 10.175, 10.438], [8.845, 1.038, 9.872], [9.125, 8.199, 10.19], [3.314, 1.734, 9.69], [7.956, 7.438, 9.39], [9.747, 3.645, 5.413], [7.304, 3.575, 8.506], [9.928, 2.061, 5.793], [6.212, 6.206, 12.249], [1.201, 2.828, 16.213], [4.35, 5.27, 8.822], [6.373, 3.944, 7.212], [2.78, 8.591, 10.507], [0.784, 9.171, 7.58], [3.167, 4.187, 8.702], [0.886, 6.2, 11.977], [1.78, 3.171, 13.4], [6.188, 0.344, 5.683], [8.029, 0.079, 7.528], [1.421, 7.861, 8.266], [10.536, 3.412, 11.011], [2.064, 2.247, 7.454], [4.922, 0.519, 8.035], [6.332, 2.093, 11.818], [10.311, 8.581, 6.443], [8.949, 4.845, 6.194], [3.718, 6.763, 8.901], [1.947, 6.092, 13.165], [1.027, 0.41, 14.19], [8.529, 4.471, 9.038], [4.739, 1.005, 9.569], [1.906, 10.106, 6.897], [2.13, 1.106, 6.32], [9.115, 0.956, 11.464], [5.07, 1.144, 6.535], [5.334, 5.141, 7.553], [3.836, 9.375, 11.428], [4.969, 8.446, 12.219], [5.868, 1.936, 10.264], [8.046, 5.859, 9.68], [7.746, 10.481, 5.922], [3.649, 1.097, 5.737], [9.071, 6.394, 5.689], [5.267, 4.999, 10.118], [6.587, 3.694, 12.082], [9.815, 1.931, 7.422], [0.899, 1.515, 5.322], [5.278, 1.566, 12.897], [9.45, 4.824, 7.751], [9.256, 0.728, 8.361], [8.181, 7.773, 7.849], [7.981, 8.925, 5.483], [4.087, 4.528, 12.384], [7.708, 1.314, 12.14], [8.751, 1.072, 5.205], [2.412, 10.181, 13.961], [6.539, 7.867, 10.092], [1.15, 3.053, 9.912], [1.141, 10.149, 18.576], [7.341, 10.162, 23.392], [7.657, 11.15, 16.239], [9.091, 7.578, 22.293], [5.588, 2.326, 22.29], [5.649, 8.597, 18.639], [5.588, 7.576, 22.294], [6.336, 10.501, 14.95], [7.441, 6.159, 19.734], [6.885, 4.414, 18.866], [8.905, 3.486, 18.565], [2.18, 5.053, 15.607], [2.087, 0.957, 23.761], [9.096, 4.561, 16.923], [0.344, 6.169, 21.814], [1.937, 7.395, 20.065], [0.34, 10.165, 23.393], [2.088, 7.576, 22.297], [0.336, 0.919, 21.809], [2.138, 1.948, 20.009], [3.75, 4.444, 17.881], [3.837, 11.414, 21.806], [0.34, 4.912, 23.395], [7.34, 3.439, 22.003], [2.087, 3.763, 23.818], [5.765, 7.264, 20.128], [0.333, 2.244, 14.54], [3.757, 9.488, 18.646], [9.107, 7.396, 20.203], [9.09, 9.014, 23.82], [2.569, 7.41, 16.736], [5.588, 0.955, 23.763], [7.254, 11.262, 19.668], [0.34, 8.695, 22.002], [1.026, 4.86, 18.34], [6.697, 10.171, 17.903], [9.087, 0.955, 23.767], [3.997, 11.296, 19.669], [9.09, 2.327, 22.292], [3.84, 10.162, 23.391], [10.68, 11.402, 19.709], [2.089, 9.016, 23.821], [5.579, 2.127, 19.935], [10.615, 2.349, 18.389], [7.341, 11.412, 21.807], [3.838, 8.688, 22.005], [5.657, 10.078, 20.17], [10.586, 7.59, 18.148], [6.123, 2.227, 16.067], [5.506, 3.296, 17.785], [0.339, 3.447, 22.0], [2.081, 3.124, 18.012], [7.596, 2.015, 17.998], [7.34, 8.689, 22.004], [9.086, 6.205, 23.764], [2.036, 8.425, 18.366], [9.015, 10.112, 19.46], [8.925, 2.07, 20.229], [5.589, 3.763, 23.817], [3.835, 6.162, 21.811], [0.266, 6.202, 19.685], [7.555, 7.583, 18.218], [7.337, 6.163, 21.809], [3.838, 3.44, 22.003], [5.587, 6.204, 23.767], [3.838, 4.911, 23.394], [9.091, 3.763, 23.82], [2.086, 2.328, 22.289], [3.853, 1.908, 17.97], [5.59, 9.014, 23.817], [7.339, 4.911, 23.392], [2.089, 6.206, 23.774], [4.093, 3.106, 14.812], [5.785, 4.812, 16.424], [0.143, 4.772, 11.827], [7.717, 8.281, 12.412], [10.047, 4.19, 14.536], [10.723, 6.651, 15.44], [4.969, 1.488, 14.713], [3.002, 10.296, 12.433], [8.984, 9.619, 16.695], [2.405, 8.596, 14.26], [9.057, 8.682, 18.193], [8.915, 1.784, 15.157], [1.967, 6.922, 15.001], [4.267, 5.821, 16.547], [10.727, 4.914, 16.015], [7.635, 4.027, 14.925], [9.181, 4.915, 19.91], [5.086, 7.39, 17.129], [4.95, 8.546, 14.926], [10.317, 7.403, 12.336], [4.075, 6.257, 14.783], [3.023, 4.296, 13.913]]}, "run_times": ["melt and quench of 2 cells with the learned potential PET-MAD, 64 runs (166 atoms): 2,059 to 6,243 s each on 4 vCPUs (AMD EPYC, Intel Xeon).", "r²SCAN relaxation, 128 runs (166 atoms): 95 to 902 s each on 16 vCPUs (AMD EPYC, Intel Xeon).", "HSE06 single point, 4 runs (166 atoms): 474 to 616 s each on 16 vCPUs (AMD EPYC)."]}